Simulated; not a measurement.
{"formula": "Er2CoAl3", "space_group": "P6_3/mmc", "property": "magnetic ordering temperature, exchange couplings and magnons", "method": {"name": "r²SCAN linear response, with a classical Monte Carlo", "program": "Our DFT code and UppASD 6.0.2"}, "notes": ["The spins are turned slightly, with all the electrons free to relax, and the energy is mapped on E = −Σ J e·e over pairs of unit vectors, so a positive J favours parallel spins.", "The model leaves out anisotropy, which can hold a collinear order against a small gain.", "The Curie–Weiss temperature is much rougher than an ordering temperature, and can have the wrong sign where couplings compete.", "A coupling's neighbours are the number of such pairs that an atom of its first site has, on average.", "The remaining notes are on the crystal's structure and ground state.", "Er is calculated as trivalent, with its 4f electrons held in the core, so their moment and levels are left out. Its PAW file is pslibrary's, regenerated with an added f projector that was set by agreement with VASP.", "r²SCAN can give a metal moments that are too large, or that the real one lacks, and can choose the wrong order."], "caution": "Some of these results are doubtful; see the notes after them.", "values": {"neel_temperature_without_4f_moments_K": null, "mean_field_temperature_without_4f_moments_K": null, "curie_weiss_temperature_without_4f_moments_K": -84, "model_keeps_the_order": false, "magnon_bandwidth_meV": null, "mean_spins_with_what_they_induce_μB": {"Co": 0.86}, "chief_couplings": [{"pair": "Co–Co", "distance_Å": 4.3, "neighbours": 2, "spins": "opposed", "J_meV": -0.2}, {"pair": "Co–Co", "distance_Å": 5.43, "neighbours": 4, "spins": "opposed", "J_meV": -6.17}, {"pair": "Co–Co", "distance_Å": 5.43, "neighbours": 2, "spins": "parallel", "J_meV": -2.37}, {"pair": "Co–Co", "distance_Å": 6.92, "neighbours": 4, "spins": "opposed", "J_meV": -1.79}, {"pair": "Co–Co", "distance_Å": 6.92, "neighbours": 8, "spins": "parallel", "J_meV": 1.41}, {"pair": "Co–Co", "distance_Å": 8.59, "neighbours": 2, "spins": "parallel", "J_meV": 1.01}, {"pair": "Co–Co", "distance_Å": 9.4, "neighbours": 2, "spins": "parallel", "J_meV": 1.05}, {"pair": "Co–Co", "distance_Å": 9.4, "neighbours": 4, "spins": "opposed", "J_meV": 0.27}, {"pair": "Co–Co", "distance_Å": 10.16, "neighbours": 4, "spins": "opposed", "J_meV": 0.57}, {"pair": "Co–Co", "distance_Å": 10.16, "neighbours": 4, "spins": "opposed", "J_meV": -0.39}, {"pair": "Co–Co", "distance_Å": 10.16, "neighbours": 4, "spins": "parallel", "J_meV": -0.04}, {"pair": "Co–Co", "distance_Å": 10.86, "neighbours": 6, "spins": "parallel", "J_meV": -0.6}, {"pair": "Co–Co", "distance_Å": 12.89, "neighbours": 2, "spins": "opposed", "J_meV": 0.83}]}, "structure": {"cell": {"a": 5.429, "c": 8.592}, "sites": [["Er", "4f", "1/3", "2/3", 0.0582], ["Co", "2a", 0, 0, 0], ["Al", "6h", 0.8364, 0.6728, 0.25]], "relaxed_in": "r²SCAN", "starting_structure": "a calculated one from the Materials Project"}, "ground_state": {"method": "r²SCAN", "program": "our DFT code", "energy_above_hull_meV_per_atom": 0, "magnetic_order_without_4f_moments": "antiferromagnetic"}, "notes_on_the_results": {"notes": ["In this calculation it is a metal. The 4f spins of Er are left out, since those electrons are held in the core. So these results are for the other spins alone. In the real crystal the 4f spins couple to those, which can change the order, its temperature and its magnons, most where the other spins' own couplings are weak.", "All of one atom's couplings add up to: Co +37.4 meV. In such a sum each counts as positive where it favours this order. The model fades them out between 12 and 24 Å, and each sum is of the faded ones, though the chief couplings are given whole. Pairs that the crystal's symmetry relates have different couplings in this order, which no Heisenberg model on a rigid lattice would give. One cause may be that the order strains the cell, so that the pairs' lengths differ from those listed by up to 0.03 Å. The couplings are therefore averaged, and then add up to: Co +8.21 meV. In the model, parallel spins lie 15 meV per spin above this order, with the structure held.", "Cooled in UppASD, the model ends in a spiral or canted state, 8.4 meV per spin below this order. That gain is 67.1% of the cooled state's energy. In that state the Co–Co pairs at 5.43 Å that are parallel in this order have a mean cosine of −0.50, and the Co–Co pairs at 5.43 Å that are opposed in this order have a mean cosine of −0.50. That is for the averaged couplings. With those that were calculated, a small turn lowers this order's energy.", "In a classical Monte Carlo (UppASD) the cooled state orders at 65 K, against 96 K in mean field. Since that state isn't the collinear order that was calculated, neither of its temperatures is given as a value. Couplings from small turns may not hold so far from the calculated order, so they suggest only that turning some spins would lower it. Moments this small change their size as they turn, which the model leaves out, so the temperatures may be wrong by a factor of two or more.", "The response is on a k-mesh of 250 points, with a smearing of 0.1 eV.", "A metal's distant couplings converge slowly. In our test on 142 metals of up to 16 atoms, by the force theorem, a k-mesh 1.5 times as fine, with the couplings faded out by 36 Å, changed the mean-field temperature by a median 1%. It changed those stiffnesses and magnon speeds that we would give as values by a median 3%, and one in ten by over 14%, and it reversed the order's stability against small turns in 9 of the metals.", "The remaining notes are on the crystal's structure and ground state.", "Learned potentials relaxed some other structures of this formula and put them higher, and DFT didn't calculate them, so one may still be lower.", "A non-collinear magnetic order, of which none was calculated, is likely to be lower.", "In its magnetic order, a distortion strains the crystal by up to 0.3%, which is averaged out in the structure that is given."]}, "run_times": {"this_property": ["Our DFT code, r²SCAN single point (24 atoms, 54 k-points, spin-polarised, light settings): 10 s on 16 vCPUs (AMD EPYC).", "Our DFT code, r²SCAN single point with exchange couplings (24 atoms, 250 k-points, spin-polarised): 26 min on 16 vCPUs (Intel Xeon).", "UppASD, classical Heisenberg Monte Carlo temperature scan with the model's ground state (4 spins and 1,052 couplings per cell, supercells of some thousands of spins): 4.8 min on 2 vCPUs (AMD EPYC).", "Together these used 7.0 vCPU-hours."]}}